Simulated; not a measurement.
{"formula": "Y2Mn2Ni15", "space_group": "R-3m", "property": "electric field gradients and quadrupole couplings", "method": {"name": "r²SCAN", "program": "our DFT code", "known_error": "In our tests on 74 crystals, none a known magnet or with a U, 83 quadrupole couplings lay typically 10% from the measured ones, but small ones can be far off, and in four salts with nearly degenerate d orbitals Fe's Mössbauer splittings were mostly 1.6 to 3 times too large."}, "notes": ["The gradients are for atoms at rest. Vzz is the tensor's principal value of largest size. A coupling is the size of eQVzz/h, for the isotope's tabulated quadrupole moment Q (Stone, IAEA, INDC(NDS)-0833, 2021). A site's number counts its element's sites in the structure's order.", "The gradients are those of the magnetic state, whose order, uneven filling of the orbitals or slight distortion can give a site a gradient or an asymmetry that the structure's symmetry forbids. Where it makes a site's atoms differ, the largest is given. An NQR line leaves out the hyperfine field of that order, which would split it.", "The remaining notes are on the crystal's structure and ground state.", "r²SCAN can give a metal moments that are too large, or that the real one lacks, and can choose the wrong order."], "caution": "Some of these results are doubtful; see the notes after them.", "values": {"sites": {"Y": {"Vzz_1e21_V_per_m2": 4.04, "asymmetry": 0.0}, "Mn": {"Vzz_1e21_V_per_m2": 4.15, "asymmetry": 0.0, "Vzz_axis": "along c (towards a neighbouring Mn)", "isotope": "55Mn", "quadrupole_coupling_size_MHz": 33.1, "highest_NQR_line_MHz": 9.94}, "Ni1": {"Vzz_1e21_V_per_m2": -0.94, "asymmetry": 0.82, "isotope": "61Ni", "quadrupole_coupling_size_MHz": 3.7, "highest_NQR_line_MHz": 2.05}, "Ni2": {"Vzz_1e21_V_per_m2": -1.57, "asymmetry": 0.24, "isotope": "61Ni", "quadrupole_coupling_size_MHz": 6.15, "highest_NQR_line_MHz": 3.1}, "Ni3": {"Vzz_1e21_V_per_m2": -2.01, "asymmetry": 0.07, "isotope": "61Ni", "quadrupole_coupling_size_MHz": 7.87, "highest_NQR_line_MHz": 3.94}}}, "structure": {"cell": {"a": 8.266, "c": 12.117}, "sites": [["Y", "6c", 0, 0, 0.3477], ["Mn", "6c", 0, 0, 0.1029], ["Ni", "9d", 0.5, 0, 0.5], ["Ni", "18f", 0.2951, 0, 0], ["Ni", "18h", 0.1663, 0.8337, 0.1778]], "relaxed_in": "r²SCAN", "starting_structure": "a calculated one from the Alexandria database"}, "ground_state": {"method": "r²SCAN", "program": "our DFT code", "energy_above_hull_meV_per_atom": 40, "magnetic_order": "ferromagnetic"}, "notes_on_the_results": {"notes": ["By Löwdin's projections, Mn's d orbitals hold 5.65 electrons, and dxy + dx²−y² − (dxz + dyz)/2 − dz² is +0.02, with z along the axis of Vzz. These counts move charge from anions to cations, so they compare only between sites with like neighbours, and to about 0.03 electron. A positive imbalance makes Vzz more positive, but uneven p orbitals, which aren't counted, often outweigh it.", "The gradient at Ni1, Ni2 and Ni3 is less sure than the known error says. In our repeats of gradients over 0.3 × 10²¹ V/m² that passed our other checks, our DFT code's and VASP's sizes differed by over a quarter at 17 of 48 sites of Ni and 12 of 44 of Ir, against 4% of all others.", "At Y, Ni1, Ni2 and Ni3, a coarser mesh of k-points may change the gradient by up to a quarter, or by 0.04 × 10²¹ V/m² where it is small.", "Where the asymmetry is near 1, Vzz's sign and axis say little."]}, "run_times": {"this_property": ["Our DFT code, r²SCAN single point with electric field gradients, 2 runs (19 atoms, spin-polarised): 1.7 min (400 k-points) and 2.7 min (864 k-points) on 16 vCPUs (Intel Xeon).", "Our DFT code, r²SCAN single point (19 atoms, 400 k-points, spin-polarised): 1.7 min on 16 vCPUs (Intel Xeon).", "Together these used 98 vCPU-minutes."]}}